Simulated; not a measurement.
{"formula": "Au2AlSn2", "space_group": "Cmc2_1", "property": "electric field gradients and quadrupole couplings", "method": {"name": "r²SCAN", "program": "dft", "known_error": "These runs use's own PAW data, which differ from the ground state's."}, "notes": ["The gradients are for atoms at rest. Vzz is the tensor's principal value of largest size. A coupling is the size of eQVzz/h, for the isotope's tabulated quadrupole moment Q (Stone, IAEA, INDC(NDS)-0833, 2021). A site's number counts its element's sites in the structure's order.", "Spin–orbit coupling is left out, which can move the gradients at and beside Au and Sn. In our tests it moved some heavy elements' by next to nothing, and Bi's in Bi₂Se₃ by over half."], "caution": "Some of these results are doubtful; see the notes after them.", "structure": {"cell": {"a": 4.297, "b": 13.092, "c": 8.512}, "sites": [["Au", "4a", 0, 0.0537, 0], ["Au", "4a", 0, 0.2561, 0.0965], ["Al", "4a", 0, 0.3576, 0.6101], ["Sn", "4a", 0, 0.1228, 0.6909], ["Sn", "4a", 0, 0.4334, 0.916]], "relaxed_in": "r²SCAN", "starting_structure": "a calculated one from the Alexandria database"}, "values": {"sites": {"Au1": {"Vzz_1e21_V_per_m2": 11.7, "asymmetry": 0.76, "Vzz_axis": "towards a neighbouring Sn", "isotope": "197Au", "quadrupole_coupling_size_MHz": 155, "highest_NQR_line_MHz": 84.8}, "Au2": {"Vzz_1e21_V_per_m2": 34.7, "asymmetry": 0.43, "Vzz_axis": "at 84° to its shortest bond (to Al)", "isotope": "197Au", "quadrupole_coupling_size_MHz": 459, "highest_NQR_line_MHz": 236}, "Al": {"Vzz_1e21_V_per_m2": -3.54, "asymmetry": 0.37, "isotope": "27Al", "quadrupole_coupling_size_MHz": 12.6, "highest_NQR_line_MHz": 3.67}, "Sn1": {"Vzz_1e21_V_per_m2": -6.04, "asymmetry": 0.16}, "Sn2": {"Vzz_1e21_V_per_m2": -13.5, "asymmetry": 0.32}}}, "ground_state": {"method": "r²SCAN", "program": "dft", "energy_above_hull_meV_per_atom": 83, "magnetic_order": "none"}, "notes_on_the_results": {"notes": ["By Löwdin's projections in the DFT code, Au1's d orbitals hold 9.58 electrons, and dxy + dx²−y² − (dxz + dyz)/2 − dz² is −0.05, with z along the axis of Vzz; Au2's d orbitals hold 9.63 electrons, and dxy + dx²−y² − (dxz + dyz)/2 − dz² is −0.13, with z along the axis of Vzz. These counts move charge from anions to cations, so they compare only between sites with like neighbours, and to about 0.03 electron. A positive imbalance makes Vzz more positive, but uneven p orbitals, which aren't counted, often outweigh it.", "The gradient at Au1 and Au2 is less sure than the known error says. Those of linear gold(I) were 11 to 38% too small, and those of square-planar gold(III) up to 1.9 mm/s off, most of all where the measured one is near zero.", "At Al, Sn1 and Sn2, a coarser mesh of k-points may change the gradient by up to a quarter, or by 0.04 × 10²¹ V/m² where it is small."]}, "run_times": {"this_property": ["r²SCAN single point with electric field gradients (10 atoms, 1,600 k-points): 2.6 min on 4 vCPUs (Intel Xeon).", "r²SCAN single point with electric field gradients on a coarser k-mesh as a check (10 atoms, 750 k-points): 2.7 min on 4 vCPUs (Intel Xeon).", "r²SCAN single point (10 atoms, 400 k-points): 86 s on 4 vCPUs (Intel Xeon).", "Together these used 27 vCPU-minutes."]}}